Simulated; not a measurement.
{"material": "Fd-3m NdMg₂(111) on R-3c InF₃(0001)", "family": "metals on semiconductors and insulators", "design": {"substrate": "InF3", "film": "NdMg2", "fit": 1}, "method": "One abrupt interface between two stoichiometric slabs in vacuum, at 0 K, with the film strained to the substrate. Indices are on the axes of each space group's standard setting. Each crystal was relaxed beforehand in r²SCAN+rVV10 in VASP. The learned potential PET-MAD ranked its faces and endings, and with D3 chose the arrangement, and but for magnetic metals and some other magnets set the film's thinning and inner displacements and each slab's far face, which DFT holds as they are. r²SCAN+rVV10 in our DFT code (PAW, 480 eV, dipole correction) relaxed up to 6 Å on each side of the interface, and the same atoms of each slab alone, for up to three pairs of endings. The values are those of the pair with the highest work of separation less the cost of its two cuts, which is the potential's less what the bare slabs gain in DFT. Band edges are those of the unstrained bulk crystals in HSE06, plus any spin–orbit shift from r²SCAN in VASP, lined up by the atoms' potentials in each slab's middle, and followed to the interface along any field there.", "check_against_measurements": {"summary": "The barriers were compared with published measurements on 249 pairs, whatever face was measured and with a pair's two barriers related by its measured gap, and were 0.45 eV off for electrons and 0.53 for holes (root mean square), with the largest misses on wide gaps. Their differences between two substrates under one metal beat predicting none, though for electrons only narrowly without the gaps of over 5 eV, but those between two metals on one substrate didn't: they were 0.44 eV off against 0.38, though 70% of those measured at 0.2 eV or more had the right sign. The works were compared with those of 62 pairs, mostly from liquid drops on ceramics or glass and then raised by 28% (the median by which the solid metals' calculated surface energies exceed their liquids' measured surface tensions), and were 0.76 J/m² too high on average, most of all on nitrides, SiC and diamond, and their differences were worse than predicting none (1.04 against 0.54 J/m²). The dipole is unchecked. Where two metals' barriers were calculated to differ by 0.65 eV or more, the measured difference was typically a third of that, so a ranking of metals is the calculation's, and may not hold in real contacts. The 25 electron barriers that were calculated at 0.6 eV or less, with 1.5 eV or more for holes, were 0.5 eV too low on average. About a fifth of the library was added after this comparison: most of its magnets, ordered alloys and semimetals, every crystal of over 24 atoms, and those with Pr, Nd or a noble gas. Eleven electron barriers with those metals, seven of them Cr's, were then 0.77 eV off, or 0.43 without Cr on BN, which was 2.2 eV too low. Three more were stopped unfinished.", "properties": {"electron barrier": {"bar": "missed, with an error in a change of substrate of 0.63 eV, against a bar of 0.40 and 1.31 for predicting no change", "least_change_taken_as_resolved": "0.65 eV"}, "hole barrier": {"bar": "missed, with an error in a change of substrate of 0.80 eV, against a bar of 0.40 and 1.71 for predicting no change", "least_change_taken_as_resolved": "0.8 eV"}}, "failed": {"a barrier's change between two metals on one substrate": "an error of 0.44 eV, against a bar of 0.40 and 0.38 for predicting no change", "work of separation": "an error in a change of 1.04 J/m², against a bar of 0.45 and 0.54 for predicting no change"}}, "known_limit": "Against measurements of liquid metals on crystals with a gap, this method's works of separation did worse than predicting no change. They are those of ideal, clean faces, and can be many times the measured ones, above all on diamond, SiC and nitrides. Our DFT code often warns that a k-mesh, which is shifted off Γ, lacks the crystal's symmetry. For 107 bulk crystals with that warning, the HSE06 gaps were within 0.1 eV of VASP's. Its effect on the slabs is untested.", "warnings": ["The 4f electrons of Nd are held in the core, as for a trivalent atom, by pslibrary's PAW files with an added f projector that was set by agreement with VASP.", "Nothing tests how far the two crystals would react in time, or whether this interface could be grown. Other faces, endings or oxygen contents can give very different values."], "caution": "Some of these results are doubtful; see the notes after them.", "substrate": {"formula": "InF3", "space_group": "R-3c", "lattice_lengths_A": [5.083, 5.083, 14.821], "face": "(0001)", "cells_in_the_ending": 2, "outer_planes_before_relaxing": "In, F₆ at 1.2 Å, In₂ at 2.5 Å", "on_the_relaxed_bare_face": "each element's outermost atom lies at a depth of 0.0 Å for F and 0.8 Å for In", "hse06_gap_eV": 6.44, "r2scan_rvv10_gap_without_spin_orbit_coupling_eV": 5.04, "spin_orbit_coupling_included": true, "bare_ionisation_energy_eV": 11.16, "bare_electron_affinity_eV": 4.72}, "film": {"formula": "NdMg2", "space_group": "Fd-3m", "lattice_lengths_A": [8.653, 8.653, 8.653], "face": "(111)", "cells_in_the_ending": 1, "outer_planes_before_relaxing": "Mg₃, Nd at 1.9 Å, Mg at 2.5 Å", "on_the_relaxed_bare_face": "each element's outermost atom lies at a depth of 0.0 Å for Mg and 2.0 Å for Nd", "note": "The lattice lengths are the unstrained crystal's, and the bare levels the strained film's.", "bare_work_function_eV": 3.93}, "fit": "3 cells of NdMg₂(111) on 4 of InF₃(0001), with [1-21] along [1-210], in 89.5 Å² and 182 atoms; the film is strained by −4.1% and −4.1% in the plane and +3.3% along its normal", "values": {"electron_barrier_eV": 0.14, "hole_barrier_eV": 6.3, "work_of_separation_J_per_m2": 2.92, "shortest_distance_across_A": 1.89, "interface_dipole_eV": -0.93}, "standard_errors": {"electron_barrier_eV": 0.2, "hole_barrier_eV": 0.2, "interface_dipole_eV": 0.2}, "definitions": {"electron_barrier_eV": "The substrate's conduction edge less the Fermi level.", "hole_barrier_eV": "The Fermi level less the substrate's valence edge.", "work_of_separation_J_per_m2": "The energy to part the interface into two relaxed slabs, with the film still strained.", "shortest_distance_across_A": "The shortest distance between an atom of the substrate and one of the film.", "interface_dipole_eV": "How far joining raises the film's levels against the substrate's, from where a common vacuum level puts them.", "standard_errors": "Rough allowances for tied endings, a field in a slab, charge in r²SCAN's bands or a semimetal's gap on the k-mesh. They aren't statistical, and leave out the method's own error."}, "search": ["the learned potential PET-MAD, with D3's dispersion, relaxed 32 placings of 2 pairs of endings, and has a work of separation of 3.11 J/m² for this one", "InF₃(0001) is made neutral by a partly filled outer plane, and ends, before relaxing and in 2 cells of its face, in In, F₆ at 1.2 Å, In₂ at 2.5 Å", "NdMg₂ ends, before relaxing and in one cell of its face, in Mg₃, Nd at 1.9 Å, Mg at 2.5 Å", "the potential has no spin, and was given La in place of Nd"], "other_endings": ["in the same DFT with NdMg₂ ending in Nd, Mg at 0.6 Å, Nd at 1.2 Å, which ranks 0.59 J/m² behind: electron barrier 0.09 eV, hole barrier 6.34 eV, dipole −1.50 eV and work of separation 2.32 J/m², with a bare work function of 3.31 eV for NdMg₂ and Mg–F nearest across (its joined cell's furthest atom, of In, moved 1.58 Å; less sure, for charge in r²SCAN's own bands, a rearranged joined cell, a rearranged bare slab and the start of a reaction or of mixing)"], "bonding": "shortest distance across 1.89 Å (Mg–F, the film's atom first); contacts within 1.17 times their covalent radii and 0.7 Å of both atoms' shortest: Mg–F 24.6 per nm² at 1.89–2.29 Å, Nd–F 3.4 per nm² at 2.37–2.46 Å, Nd–In 1.1 per nm² at 2.85 Å", "structure": {"cell_A": [[-10.165, 0.0, 0.0], [5.083, -8.804, 0.0], [0.0, 0.0, 46.08]], "symbols": "In F F F F F F In In F F F F F F In In F F F F F F In In F F F F F F In In F F F F F F In In F F F F F F In In F F F F F F In In F F F F F F In In F F F F F F In In F F F F F F In In F F F F F F In In F F F F F F In In F F F F F F In In F F F F F F In In F F F F F F In In F F F F F F In Nd Mg Nd Mg Mg Mg Nd Mg Nd Mg Mg Mg Nd Mg Nd Mg Mg Mg Nd Mg Nd Mg Mg Mg Nd Mg Nd Mg Mg Mg Nd Mg Nd Mg Mg Mg Nd Mg Nd Mg Mg Mg Nd Mg Nd Mg Mg Mg Nd Mg Nd Mg Mg Mg", "substrate_atoms": 128, "positions_from_the_learned_potential_A": [[-4.9, -2.67, 7.55], [-2.79, -2.62, 6.78], [0.46, -3.31, 6.64], [-1.81, -5.17, 6.96], [-4.33, -6.94, 6.8], [-5.03, -4.46, 6.54], [2.29, -5.23, 6.65], [-2.24, -0.78, 7.49], [-6.12, -6.06, 7.4], [-0.73, -4.43, 9.19], [-3.57, -3.01, 9.16], [-0.91, -1.38, 9.04], [-6.06, -4.49, 8.9], [4.2, -7.34, 9.05], [-3.33, -5.94, 9.08], [-2.52, -4.42, 10.27], [2.53, -4.38, 10.31], [0.87, -4.37, 11.52], [0.81, -1.47, 11.52], [-1.67, -2.97, 11.52], [-4.21, -4.37, 11.52], [-1.74, -5.87, 11.52], [-4.21, -7.37, 11.52], [0.0, -2.93, 12.75], [-5.08, -2.93, 12.75], [-0.87, -1.5, 13.99], [-0.81, -4.4, 13.99], [-5.95, -7.3, 13.99], [-3.41, -5.9, 13.99], [-5.89, -4.4, 13.99], [-3.41, -2.9, 13.99], [-2.54, -1.47, 15.22], [-5.08, -5.87, 15.22], [-6.76, -5.83, 16.46], [-4.28, -7.34, 16.46], [0.87, -4.44, 16.46], [-1.67, -5.83, 16.46], [-1.74, -2.93, 16.46], [-4.21, -4.44, 16.46], [-7.62, -4.4, 17.69], [-2.54, -4.4, 17.69], [1.67, -2.97, 18.93], [-0.81, -1.47, 18.93], [-5.95, -4.37, 18.93], [-3.41, -2.97, 18.93], [-3.35, -5.87, 18.93], [-0.87, -4.37, 18.93], [-0.02, -2.95, 20.06], [-5.09, -2.95, 20.15], [-3.95, -7.57, 21.51], [-4.39, -4.45, 21.37], [2.61, -5.91, 21.58], [-1.82, -3.23, 21.16], [1.04, -4.03, 21.43], [-1.23, -6.03, 21.44], [-5.26, -6.1, 22.65], [-2.07, -1.61, 22.33], [-5.09, -4.68, 25.12], [-5.62, -7.39, 25.98], [-3.35, -7.3, 24.99], [-0.57, -4.2, 23.45], [-2.86, -2.63, 24.13], [0.03, -1.39, 25.25], [-1.67, -4.52, 25.25], [-2.36, -7.07, 7.55], [-0.25, -7.02, 6.78], [3.0, -7.72, 6.64], [-4.35, -0.77, 6.96], [-6.88, -2.54, 6.8], [-7.57, -0.06, 6.54], [-0.25, -0.82, 6.65], [0.3, -5.18, 7.49], [-8.66, -1.65, 7.4], [-3.27, -0.03, 9.19], [-1.03, -7.41, 9.16], [1.64, -5.78, 9.04], [-8.6, -0.09, 8.9], [1.66, -2.93, 9.05], [-5.87, -1.54, 9.08], [-5.06, -0.01, 10.27], [5.07, -8.78, 10.31], [3.41, -8.77, 11.52], [3.35, -5.87, 11.52], [0.87, -7.37, 11.52], [-1.67, -8.77, 11.52], [-4.28, -1.47, 11.52], [-6.76, -2.97, 11.52], [2.54, -7.34, 12.75], [-2.54, -7.34, 12.75], [1.67, -5.9, 13.99], [1.74, -8.8, 13.99], [-8.49, -2.9, 13.99], [-5.95, -1.5, 13.99], [-3.35, -8.8, 13.99], [-0.87, -7.3, 13.99], [0.0, -5.87, 15.22], [-7.62, -1.47, 15.22], [-9.3, -1.43, 16.46], [-6.82, -2.93, 16.46], [-1.67, -0.04, 16.46], [-4.21, -1.43, 16.46], [0.81, -7.34, 16.46], [-6.76, -0.04, 16.46], [-5.08, -8.8, 17.69], [0.0, -8.8, 17.69], [4.21, -7.37, 18.93], [1.74, -5.87, 18.93], [-3.41, -8.77, 18.93], [-0.87, -7.37, 18.93], [-5.89, -1.47, 18.93], [1.67, -8.77, 18.93], [2.51, -7.33, 20.07], [-2.46, -7.3, 20.15], [-6.57, -2.69, 21.59], [-1.48, -8.75, 21.36], [0.04, -1.64, 21.79], [0.92, -7.66, 21.87], [3.41, -8.65, 21.33], [-4.01, -1.57, 21.54], [-8.0, -1.26, 22.71], [0.55, -5.71, 22.51], [-7.43, -0.48, 25.99], [-8.33, -3.13, 24.68], [-6.07, -2.61, 25.83], [-1.89, -0.34, 23.95], [-0.45, -6.72, 24.37], [1.94, -5.66, 24.33], [-5.21, -0.46, 23.31], [-6.7, -1.56, 39.54], [-3.31, -7.43, 39.18], [-5.0, -4.49, 38.49], [-7.54, -0.09, 36.51], [-7.54, -3.03, 36.51], [-5.0, -1.56, 36.51], [-5.0, -4.5, 34.49], [-6.69, -1.56, 33.92], [-3.3, -7.42, 33.35], [-5.84, -3.03, 31.34], [-5.85, -0.1, 31.34], [-8.39, -1.56, 31.34], [-3.32, -7.41, 29.5], [-4.99, -4.51, 28.79], [-6.73, -1.68, 28.06], [-4.19, -5.98, 26.2], [-4.21, -3.08, 25.98], [-6.99, -4.3, 25.3], [-1.62, -4.5, 39.54], [-3.31, -1.56, 39.18], [0.09, -7.43, 38.49], [-2.46, -3.03, 36.51], [-2.46, -5.96, 36.51], [0.08, -4.49, 36.51], [0.09, -7.43, 34.49], [-1.61, -4.5, 33.92], [-3.3, -1.56, 33.35], [-0.76, -5.96, 31.34], [-0.76, -3.03, 31.34], [-3.31, -4.5, 31.34], [-3.25, -1.56, 29.14], [0.01, -7.43, 28.72], [-1.69, -4.49, 28.23], [-4.16, -0.09, 26.46], [0.93, -6.03, 26.03], [-1.61, -7.45, 25.89], [3.46, -7.43, 39.54], [1.77, -4.5, 39.18], [0.09, -1.56, 38.49], [2.62, -5.96, 36.51], [-2.46, -0.09, 36.51], [-5.0, -7.43, 36.51], [0.09, -1.56, 34.49], [3.47, -7.43, 33.92], [1.78, -4.49, 33.35], [-0.76, -0.09, 31.34], [-5.85, -5.96, 31.34], [1.78, -7.43, 31.34], [1.78, -4.5, 29.15], [0.11, -1.52, 28.76], [3.49, -7.37, 28.19], [0.66, -3.01, 26.18], [-4.19, -8.74, 26.08], [-1.87, -1.41, 25.59]], "relaxed_positions_A": [[-4.9, -2.67, 7.55], [-2.79, -2.62, 6.78], [0.46, -3.31, 6.64], [-1.81, -5.17, 6.96], [-4.33, -6.94, 6.8], [-5.03, -4.46, 6.54], [2.29, -5.23, 6.65], [-2.24, -0.78, 7.49], [-6.12, -6.06, 7.4], [-0.73, -4.43, 9.19], [-3.57, -3.01, 9.16], [-0.91, -1.38, 9.04], [-6.06, -4.49, 8.9], [4.2, -7.34, 9.05], [-3.33, -5.94, 9.08], [-2.52, -4.42, 10.27], [2.53, -4.38, 10.31], [0.87, -4.37, 11.52], [0.81, -1.47, 11.52], [-1.67, -2.97, 11.52], [-4.21, -4.37, 11.52], [-1.74, -5.87, 11.52], [-4.21, -7.37, 11.52], [0.0, -2.93, 12.75], [-5.08, -2.93, 12.75], [-0.87, -1.5, 13.99], [-0.81, -4.4, 13.99], [-5.95, -7.3, 13.99], [-3.41, -5.9, 13.99], [-5.89, -4.4, 13.99], [-3.41, -2.9, 13.99], [-2.54, -1.47, 15.22], [-5.08, -5.87, 15.22], [-6.76, -5.83, 16.46], [-4.28, -7.34, 16.46], [0.87, -4.44, 16.46], [-1.67, -5.83, 16.46], [-1.74, -2.93, 16.46], [-4.21, -4.44, 16.46], [-7.62, -4.4, 17.69], [-2.54, -4.4, 17.69], [1.67, -2.97, 18.93], [-0.81, -1.47, 18.93], [-5.95, -4.37, 18.93], [-3.41, -2.97, 18.93], [-3.35, -5.87, 18.93], [-0.87, -4.37, 18.93], [-0.01, -2.95, 20.1], [-5.1, -2.96, 20.19], [-4.07, -7.43, 21.48], [-4.34, -4.46, 21.37], [3.28, -5.83, 21.22], [-1.88, -3.18, 21.02], [1.04, -4.23, 21.38], [-1.44, -5.86, 21.32], [-5.26, -5.98, 22.69], [-2.12, -1.83, 22.5], [-4.98, -4.62, 25.23], [-5.54, -7.26, 26.17], [-3.32, -7.12, 25.15], [-0.93, -3.85, 23.37], [-3.5, -2.76, 23.85], [0.35, -1.21, 25.43], [-1.52, -4.24, 25.47], [-2.36, -7.07, 7.55], [-0.25, -7.02, 6.78], [3.0, -7.72, 6.64], [-4.35, -0.77, 6.96], [-6.88, -2.54, 6.8], [-7.57, -0.06, 6.54], [-0.25, -0.82, 6.65], [0.3, -5.18, 7.49], [-8.66, -1.65, 7.4], [-3.27, -0.03, 9.19], [-1.03, -7.41, 9.16], [1.64, -5.78, 9.04], [-8.6, -0.09, 8.9], [1.66, -2.93, 9.05], [-5.87, -1.54, 9.08], [-5.06, -0.01, 10.27], [5.07, -8.78, 10.31], [3.41, -8.77, 11.52], [3.35, -5.87, 11.52], [0.87, -7.37, 11.52], [-1.67, -8.77, 11.52], [-4.28, -1.47, 11.52], [-6.76, -2.97, 11.52], [2.54, -7.34, 12.75], [-2.54, -7.34, 12.75], [1.67, -5.9, 13.99], [1.74, -8.8, 13.99], [-8.49, -2.9, 13.99], [-5.95, -1.5, 13.99], [-3.35, -8.8, 13.99], [-0.87, -7.3, 13.99], [0.0, -5.87, 15.22], [-7.62, -1.47, 15.22], [-9.3, -1.43, 16.46], [-6.82, -2.93, 16.46], [-1.67, -0.04, 16.46], [-4.21, -1.43, 16.46], [0.81, -7.34, 16.46], [-6.76, -0.04, 16.46], [-5.08, -8.8, 17.69], [0.0, -8.8, 17.69], [4.21, -7.37, 18.93], [1.74, -5.87, 18.93], [-3.41, -8.77, 18.93], [-0.87, -7.37, 18.93], [-5.89, -1.47, 18.93], [1.67, -8.77, 18.93], [2.53, -7.36, 20.15], [-2.5, -7.29, 20.17], [-6.59, -2.65, 21.6], [-1.44, -8.66, 21.34], [0.05, -1.71, 21.83], [0.97, -7.26, 21.7], [3.21, -8.78, 21.52], [-4.01, -1.54, 21.43], [-8.06, -1.26, 22.87], [0.14, -5.56, 22.65], [-7.24, -0.31, 25.99], [-8.29, -3.16, 24.53], [-6.1, -2.58, 25.81], [-1.85, -0.76, 24.24], [-0.98, -6.87, 23.83], [1.57, -5.67, 24.3], [-5.13, -0.31, 23.1], [-6.62, -1.42, 39.58], [-3.23, -7.29, 39.23], [-4.91, -4.35, 38.53], [-7.46, 0.05, 36.55], [-7.46, -2.89, 36.56], [-4.92, -1.42, 36.56], [-4.91, -4.36, 34.53], [-6.61, -1.42, 33.96], [-3.22, -7.28, 33.4], [-5.76, -2.89, 31.38], [-5.76, 0.05, 31.39], [-8.3, -1.42, 31.38], [-3.27, -7.34, 29.67], [-4.89, -4.33, 28.87], [-6.54, -1.49, 27.97], [-4.08, -5.81, 26.39], [-4.17, -2.85, 25.7], [-6.88, -4.35, 25.04], [-1.54, -4.36, 39.58], [-3.23, -1.42, 39.23], [0.17, -7.29, 38.53], [-2.37, -2.89, 36.55], [-2.37, -5.82, 36.56], [0.17, -4.35, 36.56], [0.17, -7.29, 34.53], [-1.53, -4.36, 33.96], [-3.22, -1.41, 33.4], [-0.68, -5.82, 31.38], [-0.68, -2.89, 31.39], [-3.22, -4.36, 31.38], [-3.15, -1.4, 29.18], [0.11, -7.28, 28.79], [-1.59, -4.44, 28.31], [-3.95, 0.14, 26.44], [1.03, -5.78, 26.33], [-1.46, -7.27, 25.7], [3.55, -7.29, 39.58], [1.86, -4.36, 39.23], [0.17, -1.42, 38.53], [2.71, -5.82, 36.55], [-2.37, 0.05, 36.56], [-4.92, -7.29, 36.56], [0.17, -1.42, 34.53], [3.56, -7.29, 33.96], [1.86, -4.35, 33.4], [-0.68, 0.05, 31.38], [-5.76, -5.82, 31.39], [1.86, -7.29, 31.38], [1.88, -4.31, 29.36], [0.21, -1.4, 28.83], [3.61, -7.19, 28.31], [1.0, -2.88, 26.26], [-4.0, -8.54, 26.35], [-1.52, -1.31, 26.09]], "largest_force_eV_per_A": 0.044}, "notes_on_the_results": {"warnings": ["InF₃'s bare levels, and so the dipole, are those of its partly filled plane, and may be far from a real surface's. So may the line-up, where the crystals hardly bond.", "The Fermi level has reached r²SCAN's own conduction band, whose carriers hold it back, so the barriers are less sure. The edges are read just behind the relaxed atoms.", "The joined cell has rearranged, moving an atom of F in InF₃ by 2.5 Å and an atom of Mg in NdMg₂ by 1.2 Å, and another search could end elsewhere.", "The crystals have begun to react or mix, and the values include that. These atoms have lost at least half of their shortest bonds to their own crystal, and are bonded to the other: 1 In of InF₃ (from F to Mg), 8 F of InF₃ (from In to Mg) and 1 In of InF₃ (from F to Nd).", "Alone, the slab of InF₃ has rearranged, moving an atom of In by 2.2 Å, much as in the joined cell. Its bare levels are that slab's, and the work is measured against it.", "The calculated cell of InF₃ differs in shape from its measured one by over 5%, so the fit and the strains may not be the real crystal's."]}, "run_times": ["structure search with the learned potential PET-MAD and D3 (182 atoms): 600 s on 16 vCPUs (AMD EPYC).", "r²SCAN+rVV10 potentials and edges of a bulk crystal in our DFT code (8 atoms): 10 s on 16 vCPUs (AMD EPYC).", "HSE06 band edges of a bulk crystal in our DFT code (8 atoms): 8 s on 16 vCPUs (Intel Xeon).", "r²SCAN+rVV10 relaxation of a slab in our DFT code, 5 runs (54 to 182 atoms): 83 to 999 s each on 16 vCPUs (AMD EPYC, Intel Xeon).", "r²SCAN+rVV10 single point of a slab in our DFT code, 2 runs (182 atoms): 158 to 315 s each on 60 vCPUs (AMD EPYC, Intel Xeon).", "r²SCAN+rVV10 single point of a slab in our DFT code, 3 runs (54 to 128 atoms): 86 to 198 s each on 16 vCPUs (Intel Xeon)."]}